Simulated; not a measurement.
{"formula": "BaMg6Zn6", "space_group": "Immm", "property": "optical response and colour of a metal", "method": {"name": "r²SCAN", "program": "dft", "known_error": "In our tests on 21 metals, its reflectance near 633 nm missed the measured one by 4 percentage points in the median, but by 19 to 28 in copper, TiN and AuAl₂, and in an earlier test by 38 in VN."}, "notes": ["The spectrum is that of independent particles, without local fields or spin–orbit coupling. The free electrons' damping isn't calculated, but taken as 0.1 eV. The transitions between bands are smeared by 0.1 eV, and their lifetimes, which would smooth peaks and dips, are left out.", "A reflectance is a flat surface's at normal incidence, and the colour is that of its mirror reflection in daylight. They and ε are means over polarisations. The film is free-standing and has that mean ε, and the sunlight is AM1.5G. The sphere is far smaller than the wavelength, and a value for a range is a mean over photon energy.", "The lowest plasmon is taken as the first energy at which ε₁ rises through zero with an ε₂ under 2, or under 5 if that zero is sharp. The strongest peak of energy loss can lie far higher. Over 8 eV ε₁ often grazes zero, so the plasmon can be many eV wide, and another zero could have counted. Its energy hasn't been tested against measurement."], "structure": {"cell": {"a": 5.374, "b": 9.712, "c": 9.814}, "sites": [["Ba", "2a", 0, 0, 0], ["Mg", "4g", 0, 0.3534, 0], ["Mg", "4h", 0, 0.2923, 0.5], ["Mg", "4i", 0, 0, 0.3496], ["Zn", "4j", 0.5, 0, 0.2284], ["Zn", "8k", 0.25, 0.25, 0.25]], "relaxed_in": "r²SCAN", "starting_structure": "a calculated one from the Alexandria database"}, "values": {"unscreened_plasma_energy_of_free_electrons_eV": 4.65, "least_unscreened_plasma_energy_over_polarisations_eV": 3.77, "polarisation_of_plasmon_and_onset": "along a", "lowest_plasmon_eV": 11.09, "interband_onset_eV": null, "reflectance_percent": {"450 nm": 79, "550 nm": 80, "633 nm": 79, "650 nm": 79}, "permittivity_at_633_nm": {"ε1": -26, "ε2": 23}, "interband_ε2": {"0.5 eV": 117, "0.75 eV": 89, "1 eV": 61, "1.25 eV": 55, "1.5 eV": 46, "2 eV": 22, "3 eV": 7.0, "5 eV": 2.3}, "plasmonic_quality_−ε1/ε2_at_633_nm": 1.1, "colour_CIELAB": {"L*": 92, "a*": -1, "b*": 0, "C*": 1}, "sunlight_absorbed_by_an_opaque_piece_percent": 22, "daylight_through_a_10_nm_film_percent": 17, "width_of_hyperbolic_range_eV": 0.0, "absorption_of_a_small_sphere_in_water_um2_per_um3": {"400 to 700 nm": 9.5, "700 to 1350 nm": 2.4}, "mean_interband_ε2_from_800_to_2500_nm": 70}, "ground_state": {"method": "r²SCAN", "program": "dft", "energy_above_hull_meV_per_atom": 39, "magnetic_order": "none"}, "notes_on_the_results": {"notes": ["The free electrons' plasma energy is 4.65 eV (5.8 along a, 4.2 along b and 3.8 along c). The plasmon is given for light polarised along a, where the crystal conducts best. With the transitions between bands, the lowest plasmon lies at 11.09 eV, where that polarisation's ε₁ rises through zero and ε₂, with the free electrons' part, is 0.40.", "For light polarised along a, the ε₂ of the transitions between bands is already over 1 at 0.3 eV, the lowest energy that is looked at, so no onset is given. A clear window, in which it stays under 1 just above the plasmon, is looked for only where the plasmon lies under 5 eV.", "At 633 nm, depending on the polarisation, it reflects 81% along a, 82% along b and 76% along c, a contrast of 6 points.", "The absorption of a small sphere of it in water has no strong, clear peak between 0.5 and 5 eV, but rises to 178 μm² per μm³ by 5 eV. The sphere's plasmon needs ε₁ near −3.5 and a small ε₂."]}, "run_times": {"this_property": ["r²SCAN single point with independent-particle optics (13 atoms, 256 k-points, 128-point k-mesh for the optics, 152 bands, k·p interpolation between the k-points): 2.2 min on 4 vCPUs (AMD EPYC)."]}}